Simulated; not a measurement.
{"formula": "YAg2Te3", "space_group": "C2/m", "property": "band gap", "method": {"name": "HSE06, without phonons or spin–orbit coupling, but for the values that name the coupling", "program": "dft", "known_error": "In our tests HSE06 closed several narrow gaps, of up to 0.3 eV, and an optical one of 0.75 eV. A zero can also be false where the real crystal has a lower symmetry."}, "notes": ["The calculation keeps the crystal's symmetry, so it could miss a gap that needs orbitals or charges to order, or atoms to pair."], "values": {"band_gap_eV": 0.0, "band_gap_with_spin_orbit_eV": 0.0}, "structure": {"cell": {"a": 21.99, "b": 4.214, "c": 7.658, "beta": 94.67}, "sites": [["Ag", "4i", 0.0423, 0, 0.1569], ["Ag", "4i", 0.2945, 0, 0.5575], ["Y", "4i", 0.3486, 0, 0.9565], ["Te", "4i", 0.0856, 0, 0.8198], ["Te", "4i", 0.2448, 0, 0.2134], ["Te", "4i", 0.4195, 0, 0.6252]], "relaxed_in": "r²SCAN+rVV10", "starting_structure": "a calculated one from the Alexandria database"}, "ground_state": {"method": "r²SCAN+rVV10", "program": "dft", "energy_above_hull_meV_per_atom": 78, "band_gap_eV": 0.0, "band_gap_with_spin_orbit_eV": 0.0, "magnetic_order": "none"}, "notes_on_the_results": {"notes": ["When HSE06 is made self-consistent with spin–orbit coupling, there is still no gap."]}, "run_times": {"this_property": ["HSE06 single point with band energies (12 atoms, 64 k-points, bands at 8 k-points): 70 s on 32 vCPUs (Intel Xeon).", "HSE06 single point (12 atoms, 64 k-points): 42 s on 32 vCPUs (Intel Xeon).", "r²SCAN+SOC single point with band energies (12 atoms, 96 k-points, with a search for the band edges over many further k-points): 32 s on 16 vCPUs (AMD EPYC).", "HSE06+SOC single point with band energies (12 atoms, 64 k-points, bands at 2 k-points): 15 min on 16 vCPUs (Intel Xeon).", "r²SCAN single point (12 atoms, 36 k-points): 20 s on 4 vCPUs (Intel Xeon).", "r²SCAN single point (12 atoms, 288 k-points): 9 s on 16 vCPUs (AMD EPYC).", "r²SCAN single point with band energies (12 atoms, 144 k-points, bands at 225 k-points): 19 s on 16 vCPUs (AMD EPYC).", "Together these used 5.3 vCPU-hours."]}}